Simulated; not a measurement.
{"formula": "CaLaCuFeO6", "space_group": "Pc", "property": "plasma frequency and Fermi velocity", "method": {"name": "r²SCAN+U (U = 3 eV on Cu and 2.5 eV on Fe)", "program": "The DFT code and BoltzTraP2 26.3.1", "known_error": "In our tests on 28 metals, its plasma frequencies missed the measured ones by 13% in the median and were mostly too high, most of all in the magnets Fe and FeSn, at 1.7 and 2.6 times the measured."}, "notes": ["BoltzTraP2 interpolated the bands from 260 irreducible k-points. The sums over the Fermi surface are at 300 K, without spin–orbit coupling. The plasma frequency is Drude's, unscreened. All electrons are taken to have one mean free path λ, which isn't calculated. Correlations that make electrons heavier are left out.", "These figures depend on the U, and this method can leave a real Mott insulator metallic.", "These are the figures of the magnetic order that is given, and can change much with that order.", "The remaining notes are on the crystal's structure and ground state.", "r²SCAN+U can choose the wrong magnetic order, or give one to a crystal that really has none."], "caution": "The crystal's structure or ground state is in some doubt; see the notes after the results.", "values": {"plasma_frequency_eV": 2.61, "rms_fermi_velocity_1e5_m_per_s": 4.42, "resistivity_times_mean_free_path_1e-16_ohm_m2": 32.4, "lowest_plasma_frequency_eV": 2.58, "highest_plasma_frequency_eV": 2.65, "resistivity_times_mean_free_path_along_best_axis_1e-16_ohm_m2": 31.6, "resistivity_times_mean_free_path_along_worst_axis_1e-16_ohm_m2": 33.1, "spin_polarisation_of_current_percent": 100}, "structure": {"cell": {"a": 5.422, "b": 5.425, "c": 9.363, "beta": 125.32}, "sites": [["Ca", "2a", 0, 0.2105, 0], ["La", "2a", 0.4886, 0.2743, 0.5005], ["Cu", "2a", 0.7416, 0.2518, 0.2497], ["Fe", "2a", 0.2428, 0.2504, 0.7508], ["O", "2a", 0.0584, 0.0233, 0.2824], ["O", "2a", 0.4113, 0.4708, 0.2116], ["O", "2a", 0.4825, 0.0328, 0.7191], ["O", "2a", 0.5595, 0.2594, -0.0058], ["O", "2a", 0.9388, 0.2359, 0.5062], ["O", "2a", 1.0026, 0.459, 0.7887]], "relaxed_in": "r²SCAN+U (U = 3 eV on Cu and 2.5 eV on Fe)", "starting_structure": "a calculated one from the Materials Project"}, "ground_state": {"method": "r²SCAN+U", "program": "dft", "energy_above_hull_meV_per_atom": 47, "magnetic_order": "ferrimagnetic"}, "notes_on_the_results": {"notes": ["The plasma frequency is 2.65 eV along b, 2.59 at 6° from the normal to the bc plane and 2.58 at 6° from c, with a root mean square of 2.61.", "The resistivity times λ is 31.6 × 10⁻¹⁶ Ω m² along b, 32.5 at 15° from the normal to the ab plane and 33.1 at 15° from a, with a harmonic mean of 32.4.", "The mean plasma frequency is 2.61 eV for the majority spin and 0.00 eV for the minority spin, which add in squares. In these sums the two spins have 0.15 and 0.00 states per eV and atom. With one relaxation time, the current's spin polarisation is 100%, in favour of the majority spin.", "The remaining notes are on the crystal's structure and ground state.", "The crystal comes out as a metal with its U, which suits insulators: a U favours moments, and an order of charges or orbitals that would open a gap can be missed."]}, "run_times": {"this_property": ["r²SCAN+U single point with band energies, 3 runs (20 atoms, 392 k-points, spin-polarised): from 2.0 min (bands at 104 k-points) to 3.5 min (bands at 320 k-points) on 16 vCPUs (AMD EPYC), summing to 8.1 min.", "BoltzTraP2, band interpolation and Boltzmann transport, 2 runs (20 atoms, 8 bands): 3 s (104 irreducible k-points) and 3 s (260 irreducible k-points) on 4 vCPUs (Intel Xeon).", "Together these used 2.2 vCPU-hours."]}}